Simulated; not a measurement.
{"formula": "PbCuHgO4", "space_group": "Imma", "property": "electric field gradients and quadrupole couplings", "method": {"name": "r²SCAN+U (U = 3 eV on Cu)", "program": "dft", "known_error": "These runs use the DFT code's usual PAW data, as the ground state did."}, "notes": ["The gradients are for atoms at rest. Vzz is the tensor's principal value of largest size. A coupling is the size of eQVzz/h, for the isotope's tabulated quadrupole moment Q (Stone, IAEA, INDC(NDS)-0833, 2021). A site's number counts its element's sites in the structure's order.", "Spin–orbit coupling is left out, which can move the gradients at and beside Pb and Hg. In our tests it moved some heavy elements' by next to nothing, and Bi's in Bi₂Se₃ by over half.", "We haven't compared a gradient at Pb and Hg with measurement, so the known error doesn't cover it.", "The remaining notes are on the crystal's structure and ground state.", "r²SCAN+U can choose the wrong magnetic order, or give one to a crystal that really has none."], "caution": "Some of these results are doubtful; see the notes after them.", "values": {"sites": {"Pb": {"Vzz_1e21_V_per_m2": -19.0, "asymmetry": 0.38}, "Cu": {"Vzz_1e21_V_per_m2": -15.3, "asymmetry": 0.13, "isotope": "63Cu", "quadrupole_coupling_size_MHz": 81.6, "highest_NQR_line_MHz": 40.9}, "Hg": {"Vzz_1e21_V_per_m2": 13.9, "asymmetry": 0.18, "Vzz_axis": "along a", "isotope": "201Hg", "quadrupole_coupling_size_MHz": 130, "highest_NQR_line_MHz": 65.2}, "O1": {"Vzz_1e21_V_per_m2": -3.12, "asymmetry": 0.89, "isotope": "17O", "quadrupole_coupling_size_MHz": 1.93, "highest_NQR_line_MHz": 0.52}, "O2": {"Vzz_1e21_V_per_m2": -6.76, "asymmetry": 0.34, "isotope": "17O", "quadrupole_coupling_size_MHz": 4.19, "highest_NQR_line_MHz": 1.23}}}, "structure": {"cell": {"a": 5.932, "b": 6.544, "c": 9.938}, "sites": [["Pb", "4a", 0, 0, 0], ["Cu", "4c", 0.25, 0.25, 0.25], ["Hg", "4e", 0, 0.25, 0.6716], ["O", "8h", 0, 0.0508, 0.2222], ["O", "8i", 0.2395, 0.25, 0.9945]], "relaxed_in": "r²SCAN+U (U = 3 eV on Cu)", "starting_structure": "a calculated one from the Alexandria database"}, "ground_state": {"method": "r²SCAN+U", "program": "dft", "energy_above_hull_meV_per_atom": 34, "magnetic_order": "antiferromagnetic"}, "notes_on_the_results": {"notes": ["At Pb, Cu, O1 and O2, a coarser mesh of k-points may change the gradient by up to a quarter, or by 0.04 × 10²¹ V/m² where it is small.", "The gradients are those of the magnetic state, whose order, uneven filling of the orbitals or slight distortion can give a site a gradient or an asymmetry that the structure's symmetry forbids. Where it makes a site's atoms differ, the largest is given. Vzz runs from +13.1 to +13.9 at Hg and from −3.12 to +2.85 at O1. An NQR line leaves out the hyperfine field of that order, which would split it.", "Where the asymmetry is near 1, Vzz's sign and axis say little.", "The remaining notes are on the crystal's structure and ground state.", "The electrons with a U may settle in several states, and this is the lowest that a search found in this cell.", "The crystal comes out as a metal with its U, which suits insulators: a U favours moments, and an order of charges or orbitals that would open a gap can be missed."]}, "run_times": {"this_property": ["r²SCAN+U single point with electric field gradients (28 atoms, 294 k-points, spin-polarised): 4.3 min on 16 vCPUs (Intel Xeon).", "r²SCAN+U single point with electric field gradients on a coarser k-mesh as a check (28 atoms, 150 k-points, spin-polarised): 2.0 min on 16 vCPUs (Intel Xeon).", "Together these used 1.7 vCPU-hours."]}}